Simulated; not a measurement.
{"formula": "La5Au2Zn", "space_group": "I4/mcm", "property": "Mössbauer parameters", "of": {"nucleus": "197Au"}, "method": {"name": "r²SCAN", "program": "dft", "known_error": "Those of linear gold(I) were 11 to 38% too small, and those of square-planar gold(III) up to 1.9 mm/s off, most of all where the measured one is near zero. These runs use the DFT code's usual PAW data, as the ground state did."}, "notes": ["The hyperfine field rests on the calculated magnetic order, leaves out its orbital and dipolar parts, which can be as large, and isn't given as a value. It has hardly been tested at this nucleus, and may be several times off.", "Spin–orbit coupling is left out, which can move the gradients at and beside Au. In our tests it moved some heavy elements' by next to nothing, and Bi's in Bi₂Se₃ by over half.", "The gradients are those of the magnetic state, whose order, uneven filling of the orbitals or slight distortion can give a site a gradient or an asymmetry that the structure's symmetry forbids.", "The line was fitted to shifts from −1.47 to +2.45 mm/s, so one outside that range may be further off."], "caution": "The crystal's structure or ground state is in some doubt; see the notes after the results.", "structure": {"cell": {"a": 8.52, "c": 12.991}, "sites": [["La", "4c", 0, 0, 0], ["La", "16l", 0.1604, 0.6604, 0.1491], ["Au", "8h", 0.369, 0.869, 0], ["Zn", "4a", 0, 0, 0.25]], "relaxed_in": "r²SCAN", "starting_structure": "a guess, made by putting other elements into a known structure and scaling its cell"}, "values": {"sites": {"Au": {"isomer_shift_mm_per_s": null, "quadrupole_splitting_mm_per_s": 1.15, "Vzz_1e21_V_per_m2": 10.0, "asymmetry": 0.73, "Vzz_axis": "along c", "contact_hyperfine_field_T": null}}}, "ground_state": {"method": "r²SCAN", "program": "dft", "energy_above_hull_meV_per_atom": 44, "magnetic_order": "ferromagnetic", "kind_of_order_is_decided_in_this_method": false}, "notes_on_the_results": {"notes": ["The parameters are for atoms at rest. Velocities are for the γ ray of 77.3 keV. The splitting has the sign of eQVzz, for the ground level's tabulated quadrupole moment Q of +547 mb (Stone, IAEA, INDC(NDS)-0833, 2021).", "At Au the isomer shift comes out as +6.90 mm/s.", "At Au the calculation gives a contact hyperfine field of +11.9 T, counted as positive along the crystal's net spin moment.", "By Löwdin's projections in the DFT code, Au's d orbitals hold 9.52 electrons, and dxy + dx²−y² − (dxz + dyz)/2 − dz² is −0.02, with z along the axis of Vzz. These counts move charge from anions to cations, so they compare only between sites with like neighbours, and to about 0.03 electron. A positive imbalance makes Vzz more positive, but uneven p orbitals, which aren't counted, often outweigh it.", "The isomer shift is against a source in Pt, from the density at the nucleus by a straight line that is fitted to the measured shifts of 12 sites. It misses those by nearly a fifth of their range, so the shift isn't given as a value.", "The remaining notes are on the crystal's structure and ground state.", "The crystal's relaxation moved far from the starting structure.", "The magnetic order is undecided, since a rougher run with opposed spins, which are slight within the atomic spheres, ended near or below parallel spins and wasn't followed up. DFT often gives a metal weak moments that the real one lacks, so this one's may not be real."]}, "run_times": {"this_property": ["r²SCAN single point with electric field gradients (16 atoms, 432 k-points, spin-polarised): 3.0 min on 16 vCPUs (Intel Xeon).", "r²SCAN single point with electric field gradients on a coarser k-mesh as a check (16 atoms, 200 k-points, spin-polarised): 6.4 min on 4 vCPUs (Intel Xeon).", "r²SCAN single point (16 atoms, 200 k-points, spin-polarised): 59 s on 16 vCPUs (AMD EPYC).", "Together these used 89 vCPU-minutes."]}}